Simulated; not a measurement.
{"formula": "La2HfPt3Ge4", "space_group": "P-4m2", "property": "Bader charges", "method": {"name": "r²SCAN, with Bader's analysis of the density", "program": "our DFT code", "known_error": "In our tests on over 100 crystals, our DFT code's and VASP's mean charges of an element differed by 0.01 e in the median, and by about 0.3 e at most, in perchlorates, where our DFT code's match a calculation with all the electrons."}, "notes": ["Sites are numbered by element in the order of the structure's list, and are given only where an element's atoms differ by 0.05 e or more.", "A Bader charge is not an oxidation state: in a salt it's usually smaller, and in an alloy it also counts how the atoms share the space.", "Our own script averages the atoms' charges, and gives any maximum of the density on a bond between two like atoms of a non-metal or metalloid to those atoms.", "Electrons between the atoms, as in an electride, count as an atom's unless the density has a maximum there.", "The values leave out spin–orbit coupling."], "values": {"mean_charges_e": {"La": 1.62, "Hf": 1.53, "Pt": -1.33, "Ge": -0.19}, "charges_of_unlike_sites_e": {"Pt1": -1.38, "Pt2": -1.31, "Ge1": 0.31, "Ge2": 0.31, "Ge3": -0.7}, "mean_basin_volumes_Å3": {"La": 21.5, "Hf": 15.4, "Pt": 24.1, "Ge": 17.9}}, "structure": {"cell": {"a": 4.319, "c": 10.851}, "sites": [["La", "2g", 0, 0.5, 0.2653], ["Hf", "1a", 0, 0, 0], ["Pt", "1b", 0.5, 0.5, 0], ["Pt", "2g", 0, 0.5, 0.618], ["Ge", "1c", 0.5, 0.5, 0.5], ["Ge", "1d", 0, 0, 0.5], ["Ge", "2g", 0, 0.5, 0.8519]], "relaxed_in": "r²SCAN", "starting_structure": "a calculated one from the Alexandria database"}, "ground_state": {"method": "r²SCAN", "program": "our DFT code", "energy_above_hull_meV_per_atom": 71, "magnetic_order": "none"}, "run_times": {"this_property": ["Our DFT code, r²SCAN single point with Bader charges (10 atoms, 432 k-points): 91 s on 4 vCPUs (Intel Xeon)."]}}